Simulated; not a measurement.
{"material": "amorphous Al₀.₉Hf₀.₁O₁.₅₅ on InGaAs₂", "family": "amorphous insulators on silicon, germanium and other cubic channels", "design": {"channel": "InGaAs2", "host": "Al", "guest": "Hf", "share": 0.1, "nitrogen": 0}, "what": "one cell of amorphous Al₀.₉Hf₀.₁O₁.₅₅", "formula": "Al42Hf5O73", "method": "Quenched from the melt with the learned potential PET-MAD, which also gave the vibrations, and relaxed with its cell in r²SCAN (our DFT code). The gap with vibrations is from one snapshot, so its difference from the gap at rest is noisy. A gap is at Γ. It passes over one filled level for every 20 anions, and up to as many empty ones that are spread over fewer than ten atoms. Our DFT code is version 0.2.0, and VASP is version 6.6.1, in our patched build r10. PET-MAD gives forces in two ways, as the gradient of its energy and by a quicker direct prediction, which needn't agree with it. This cell was quenched with the gradient, and the glasses in the method's own check against measurements with the direct forces. The optical permittivity is from r²SCAN in VASP.", "check_against_measurements": {"summary": "This method failed its check, against internal photoemission from one group on 12 channels and photoemission from seven groups on silicon. Between channels, a change in the insulator's conduction edge over the channel's valence edge was 0.68 eV off (root mean square), where 0.5 was allowed and predicting no change gives 0.70. A change of insulator was 0.69 eV off for electrons, against 0.64, and 0.87 for holes, against 0.92. Without silica, both were about twice as far off as predicting no change. Against internal photoemission, the conduction edges of insulators other than silica lay 0.5 eV too low on silicon, on average, and 0.5 eV too high on germanium. Barriers for holes were 0.7 eV too high on average, and Al₂O₃'s and HfO₂'s on silicon 0.9 to 2.3 eV too high. Nine of the alloy channels weren't compared, SiGe among them. The channel's gap, which the barrier for electrons subtracts, is unchecked, as are the density, the permittivity and the bonds.", "properties": {}}, "caveats": ["By our own rule, a cell is partly crystallised if its cations' strongest Bragg peak is over half a perfect crystal's. Glassy ones have 0.15 to 0.4 of it, and some lie between.", "The hybrid's gaps of these glasses can miss those of real films by about 2 eV either way. Silica's is 9.9 eV against a measured 8.9 (Afanas'ev and Stesmans, 2000)."], "quench_ps": 14.1, "partly_crystallised": false, "density_g_cm3": 3.953, "optical_permittivity_zz": 2.939, "gap_ev": {"r2scan": 4.507, "hse06": 5.562, "dielectric_dependent_pbe0": 7.213, "dielectric_dependent_pbe0_with_vibrations": 6.941}, "cations": {"Al": {"anions_around": 4.667, "median_bond_angstrom": 1.816}, "Hf": {"anions_around": 6.8, "median_bond_angstrom": 2.123}}, "largest_force_left_ev_angstrom": 0.024, "structure_from_learned_potential": {"lattice_angstrom": [[11.023, 0.0, 0.0], [0.0, 11.023, 0.0], [0.0, 0.0, 11.023]], "sites_fractional": [["Al", 0.1791, 0.1854, 0.4371], ["O", 0.1151, 0.1268, 0.7983], ["Al", 0.6306, 0.4729, 0.7139], ["O", 0.6713, 0.2601, 0.3055], ["O", 0.3966, 0.7219, 0.5684], ["O", 0.0479, 0.0245, 0.0161], ["O", 0.0446, 0.3262, 0.0748], ["Al", 0.6836, 0.7106, 0.292], ["O", 0.5464, 0.7029, 0.3767], ["Al", 0.7987, 0.9013, 0.5139], ["O", 0.4135, 0.7784, 0.8086], ["Hf", 0.3231, 0.0721, 0.2386], ["O", 0.8034, 0.7669, 0.383], ["O", 0.2605, 0.8501, 0.9437], ["Al", 0.1275, 0.5158, 0.7261], ["O", 0.6589, 0.0341, 0.1909], ["O", 0.5101, 0.0398, 0.757], ["O", 0.964, 0.9236, 0.5592], ["O", 0.6813, 0.805, 0.8166], ["O", 0.0912, 0.6742, 0.7942], ["O", 0.921, 0.1655, 0.6429], ["O", 0.7028, 0.179, 0.7616], ["O", 0.9085, 0.9318, 0.1927], ["O", 0.7357, 0.5483, 0.6146], ["O", 0.5602, 0.2006, 0.9393], ["Al", 0.174, 0.0978, 0.9528], ["Al", 0.8867, 0.2657, 0.1029], ["O", 0.0906, 0.3047, 0.5042], ["Al", 0.3977, 0.9433, 0.8426], ["Al", 0.3239, 0.5823, 0.5922], ["Al", 0.2942, 0.4525, 0.8995], ["Hf", 0.6746, 0.9881, 0.8149], ["Al", 0.2977, 0.8505, 0.0945], ["O", 0.3181, 0.0848, 0.887], ["O", 0.3024, 0.9469, 0.7043], ["O", 0.6624, 0.3916, 0.8409], ["Al", 0.4521, 0.0956, 0.5316], ["Al", 0.9475, 0.3091, 0.5782], ["O", 0.9787, 0.4969, 0.396], ["O", 0.5236, 0.659, 0.0098], ["O", 0.2639, 0.7213, 0.1772], ["Al", 0.5472, 0.5499, 0.1128], ["Al", 0.6362, 0.3171, 0.4755], ["O", 0.0501, 0.8392, 0.3495], ["Al", 0.018, 0.0487, 0.6802], ["O", 0.5763, 0.6153, 0.7583], ["O", 0.7877, 0.0262, 0.4165], ["O", 0.1613, 0.8163, 0.5815], ["Al", 0.4562, 0.297, 0.0244], ["O", 0.6791, 0.7887, 0.5728], ["Al", 0.5327, 0.7908, 0.5125], ["O", 0.9248, 0.7908, 0.9884], ["O", 0.4666, 0.9357, 0.5207], ["O", 0.9283, 0.6587, 0.2009], ["Al", 0.2764, 0.708, 0.859], ["Al", 0.0073, 0.385, 0.9278], ["Al", 0.9423, 0.9433, 0.9295], ["Al", 0.0459, 0.0297, 0.1868], ["Al", 0.8851, 0.5609, 0.6503], ["Al", 0.3143, 0.8647, 0.5655], ["O", 0.6965, 0.8038, 0.1581], ["O", 0.6044, 0.45, 0.3856], ["Al", 0.9577, 0.6656, 0.8968], ["Al", 0.4804, 0.5479, 0.3652], ["Al", 0.7211, 0.2614, 0.9117], ["O", 0.4094, 0.3504, 0.8676], ["O", 0.5391, 0.915, 0.9552], ["O", 0.3082, 0.3865, 0.0632], ["O", 0.9765, 0.4383, 0.6839], ["O", 0.7337, 0.2293, 0.0742], ["O", 0.1496, 0.0728, 0.5711], ["O", 0.999, 0.9131, 0.7804], ["O", 0.5538, 0.3705, 0.6217], ["O", 0.3449, 0.1337, 0.4116], ["O", 0.1415, 0.4916, 0.1948], ["O", 0.2112, 0.16, 0.1085], ["O", 0.9533, 0.6837, 0.5769], ["O", 0.8519, 0.4079, 0.1841], ["O", 0.5693, 0.392, 0.1083], ["Al", 0.7063, 0.6958, 0.7025], ["O", 0.4517, 0.1848, 0.1562], ["Hf", 0.9705, 0.6792, 0.3898], ["Al", 0.9749, 0.5094, 0.1528], ["Al", 0.5824, 0.917, 0.1096], ["O", 0.9245, 0.1483, 0.2057], ["O", 0.9736, 0.5348, 0.9862], ["Hf", 0.1569, 0.462, 0.4024], ["Al", 0.8616, 0.7931, 0.1376], ["O", 0.6744, 0.5738, 0.2092], ["O", 0.2692, 0.8959, 0.4057], ["O", 0.4254, 0.9266, 0.166], ["O", 0.1136, 0.0715, 0.3412], ["O", 0.7548, 0.9883, 0.6479], ["O", 0.8514, 0.649, 0.7815], ["O", 0.8041, 0.0142, 0.9348], ["O", 0.2965, 0.5632, 0.7567], ["O", 0.1941, 0.9377, 0.1808], ["Al", 0.1062, 0.943, 0.4623], ["Al", 0.2784, 0.5654, 0.1358], ["O", 0.1444, 0.4097, 0.8482], ["O", 0.5964, 0.1654, 0.5353], ["Al", 0.6944, 0.4113, 0.2419], ["O", 0.2718, 0.5947, 0.9764], ["Al", 0.0319, 0.7976, 0.6661], ["O", 0.4199, 0.5487, 0.2156], ["Al", 0.1868, 0.3198, 0.1524], ["Al", 0.758, 0.1462, 0.6037], ["Al", 0.2549, 0.0974, 0.7186], ["Al", 0.1984, 0.7893, 0.3078], ["O", 0.8832, 0.2914, 0.9273], ["O", 0.7904, 0.301, 0.5319], ["O", 0.3675, 0.1847, 0.645], ["O", 0.1718, 0.5307, 0.5775], ["O", 0.3599, 0.5037, 0.4572], ["Al", 0.809, 0.0437, 0.2621], ["Hf", 0.5161, 0.2348, 0.7579], ["O", 0.1597, 0.6468, 0.374], ["Al", 0.6149, 0.1877, 0.1738], ["Al", 0.5486, 0.7303, 0.8749], ["O", 0.2098, 0.3002, 0.3111]]}, "structure_after_r2scan": {"lattice_angstrom": [[11.004, -0.237, -0.053], [-0.237, 11.314, 0.203], [-0.053, 0.203, 10.783]], "sites_fractional": [["Al", 0.1821, 0.1846, 0.4439], ["O", 0.1139, 0.1295, 0.7982], ["Al", 0.6283, 0.4811, 0.7072], ["O", 0.6594, 0.2629, 0.3117], ["O", 0.3958, 0.7231, 0.5565], ["O", 0.0484, 0.0176, 0.0119], ["O", 0.0426, 0.3322, 0.0938], ["Al", 0.6746, 0.701, 0.2733], ["O", 0.5502, 0.6938, 0.3749], ["Al", 0.7984, 0.9231, 0.5278], ["O", 0.4055, 0.7851, 0.7937], ["Hf", 0.3206, 0.0613, 0.2571], ["O", 0.8175, 0.7344, 0.3309], ["O", 0.261, 0.8434, 0.9374], ["Al", 0.1256, 0.5193, 0.7297], ["O", 0.6569, 0.0331, 0.1837], ["O", 0.51, 0.0492, 0.7449], ["O", 0.9607, 0.9254, 0.5635], ["O", 0.6712, 0.8112, 0.8018], ["O", 0.0904, 0.6739, 0.7999], ["O", 0.92, 0.1693, 0.6463], ["O", 0.704, 0.1838, 0.7771], ["O", 0.9152, 0.9263, 0.1882], ["O", 0.7377, 0.5591, 0.6105], ["O", 0.5515, 0.2069, 0.9402], ["Al", 0.1723, 0.0992, 0.9538], ["Al", 0.8818, 0.2685, 0.1128], ["O", 0.0926, 0.3037, 0.5073], ["Al", 0.3948, 0.9445, 0.836], ["Al", 0.3234, 0.585, 0.5905], ["Al", 0.2959, 0.4506, 0.9033], ["Hf", 0.6699, 0.9916, 0.822], ["Al", 0.2947, 0.8603, 0.0909], ["O", 0.3124, 0.0725, 0.8865], ["O", 0.3194, 0.9693, 0.678], ["O", 0.6669, 0.3985, 0.8359], ["Al", 0.454, 0.079, 0.5677], ["Al", 0.9496, 0.3137, 0.5815], ["O", 0.9896, 0.4879, 0.3735], ["O", 0.5166, 0.6517, 0.9897], ["O", 0.2693, 0.7307, 0.1782], ["Al", 0.5418, 0.546, 0.0982], ["Al", 0.6336, 0.3177, 0.4734], ["O", 0.0521, 0.8322, 0.3607], ["Al", 0.0115, 0.0508, 0.6845], ["O", 0.5717, 0.6207, 0.7383], ["O", 0.7827, 0.008, 0.3985], ["O", 0.1643, 0.8267, 0.5904], ["Al", 0.4521, 0.2943, 0.0261], ["O", 0.6956, 0.794, 0.5565], ["Al", 0.5398, 0.7901, 0.5022], ["O", 0.9175, 0.7826, 0.9975], ["O", 0.4816, 0.9299, 0.5162], ["O", 0.9679, 0.6547, 0.1939], ["Al", 0.2725, 0.7045, 0.8597], ["Al", 0.0085, 0.3891, 0.9401], ["Al", 0.9367, 0.9315, 0.9388], ["Al", 0.0504, 0.0343, 0.1814], ["Al", 0.8838, 0.5639, 0.6607], ["Al", 0.3224, 0.8632, 0.5595], ["O", 0.6847, 0.8075, 0.1502], ["O", 0.6057, 0.4509, 0.3795], ["Al", 0.9563, 0.6633, 0.9101], ["Al", 0.4826, 0.5425, 0.3641], ["Al", 0.7174, 0.2715, 0.9177], ["O", 0.4124, 0.3612, 0.8584], ["O", 0.5312, 0.9221, 0.9488], ["O", 0.3077, 0.3654, 0.0544], ["O", 0.9728, 0.443, 0.6852], ["O", 0.7255, 0.235, 0.0826], ["O", 0.1418, 0.0747, 0.575], ["O", 0.9956, 0.911, 0.7853], ["O", 0.5556, 0.3774, 0.6153], ["O", 0.3457, 0.123, 0.4296], ["O", 0.1591, 0.4871, 0.2004], ["O", 0.1983, 0.1538, 0.1164], ["O", 0.9589, 0.6822, 0.5796], ["O", 0.8469, 0.4062, 0.1884], ["O", 0.5624, 0.3935, 0.1033], ["Al", 0.7119, 0.7023, 0.6957], ["O", 0.4476, 0.1793, 0.1652], ["Hf", 0.9802, 0.6663, 0.3898], ["Al", 0.9842, 0.5007, 0.1722], ["Al", 0.5771, 0.9176, 0.1077], ["O", 0.9231, 0.1404, 0.1985], ["O", 0.9766, 0.5308, 0.9931], ["Hf", 0.1676, 0.4567, 0.4029], ["Al", 0.8712, 0.7793, 0.1624], ["O", 0.673, 0.5714, 0.1899], ["O", 0.2735, 0.9005, 0.4007], ["O", 0.4234, 0.9305, 0.1664], ["O", 0.1189, 0.0688, 0.3422], ["O", 0.7506, 0.0046, 0.6519], ["O", 0.8488, 0.6537, 0.7878], ["O", 0.8022, 0.0029, 0.9413], ["O", 0.2946, 0.5698, 0.7581], ["O", 0.1904, 0.9337, 0.1812], ["Al", 0.1061, 0.9423, 0.4665], ["Al", 0.2783, 0.5832, 0.1434], ["O", 0.1423, 0.4111, 0.8525], ["O", 0.5941, 0.1722, 0.5506], ["Al", 0.6871, 0.4103, 0.2328], ["O", 0.2718, 0.5888, 0.9805], ["Al", 0.0312, 0.7991, 0.6721], ["O", 0.4206, 0.5489, 0.2107], ["Al", 0.1915, 0.3133, 0.1573], ["Al", 0.7538, 0.1631, 0.6212], ["Al", 0.2502, 0.1018, 0.7166], ["Al", 0.1972, 0.792, 0.3072], ["O", 0.8818, 0.2959, 0.9364], ["O", 0.79, 0.3079, 0.5373], ["O", 0.363, 0.1984, 0.6525], ["O", 0.1708, 0.5277, 0.5776], ["O", 0.3619, 0.5024, 0.4614], ["Al", 0.8106, 0.0269, 0.2445], ["Hf", 0.5138, 0.2468, 0.7555], ["O", 0.1684, 0.647, 0.3758], ["Al", 0.6099, 0.1799, 0.1851], ["Al", 0.5393, 0.7265, 0.8529], ["O", 0.2186, 0.2976, 0.3192]]}, "run_times": ["r²SCAN and HSE06 on the channel's crystal in our DFT code (8 atoms): 279 s on 16 vCPUs (AMD EPYC).", "melt and quench of the insulator on the channel with PET-MAD, 10 runs (263 atoms): 598 to 1,430 s each on 16 vCPUs (AMD EPYC, Intel Xeon).", "r²SCAN relaxation of the stack in our DFT code, 10 runs (263 atoms): 203 to 567 s each on 16 vCPUs (AMD EPYC, Intel Xeon).", "melt, quench and vibrations of the glass with PET-MAD, on its energy's gradient, 6 runs (120 atoms): 5,559 to 5,728 s each on 4 vCPUs (AMD EPYC).", "r²SCAN relaxation of the glass in our DFT code, 6 runs (120 atoms): 136 to 316 s each on 16 vCPUs (AMD EPYC, Intel Xeon).", "levels of the glass in our DFT code, once with HSE06 and twice with dielectric-dependent PBE0, 6 runs (120 atoms): 265 to 451 s each on 16 vCPUs (AMD EPYC, Intel Xeon)."]}